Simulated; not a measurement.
{"formula": "Ba2LaTaO6", "space_group": "P2_1/c", "property": "point defect", "of": {"defect": "O vacancy", "site": ["O", "4e", 0.2029, 0.0045, 0.2737]}, "method": {"name": "HSE06 supercell at one k-point, with the atoms held where r²SCAN left them after a search in PBEsol, and corrected for its size", "program": "VASP 6.6.1, with our DFT code for the band gap and the permittivities, and pydefect 0.10.1 for the correction", "known_error": "Seven anion vacancies' levels were 0.5 eV from measured ones on average."}, "notes": ["Charges from +2 to 0 were calculated, in a supercell of 80 atoms whose images lie 12.2 Å apart. There, at one mean-value k-point, away from Γ, VASP relaxed nine defect structures with PBEsol, and then, with r²SCAN, the best at each charge that the defect held. A relaxation stops, often at its first step in the second functional, once it is predicted to gain under 4 meV more in the first or 8 meV in the second, and that gain is counted. One that runs out of steps may have up to 50 meV left. The size correction (after Kumagai and Oba) uses a static permittivity of 31 to 47 by axis. Of three sites it is on the one that is lowest at a charge of +2, by 0.02 and 0.03 eV in PBEsol. Its other charges were started only there, and on another site its levels may differ.", "In such a compound of Ta, HSE06's gap may be too wide as well as too narrow, and the levels' depths err with it.", "The remaining notes are on the crystal's structure and ground state.", "In a wide-gap oxide of Ti, V, Nb, Ta, Mo or W, the gap in r²SCAN is typically 0 to 15% below the measured edge of absorption, by our tests."], "caution": "Some of these results are doubtful; see the notes after them.", "structure": {"cell": {"a": 6.165, "b": 6.097, "c": 10.537, "beta": 125.15}, "sites": [["Ba", "4e", 0.2585, 0.0067, 0.752], ["La", "2a", 0, 0, 0], ["Ta", "2d", 0.5, 0, 0.5], ["O", "4e", 0.2029, 0.0045, 0.2737], ["O", "4e", 0.3053, 0.7222, 0.0387], ["O", "4e", 0.3227, 0.2395, 0.5391]], "relaxed_in": "r²SCAN", "starting_structure": "a calculated one from the Materials Project"}, "values": {"host_band_gap_eV": 5.09, "stable_charges": [2, 1, 0], "further_charges_may_be_stable": true, "transition_levels": [{"charges": "+2/+1", "above_valence_band_eV": 3.58, "below_conduction_band_eV": 1.52}, {"charges": "+1/0", "above_valence_band_eV": 4.4, "below_conduction_band_eV": 0.69}]}, "ground_state": {"method": "r²SCAN", "program": "our DFT code", "energy_above_hull_meV_per_atom": 0, "magnetic_order": "none"}, "notes_on_the_results": {"notes": ["VASP then ran HSE06 on three of the defect's structures and on the perfect cell, with the atoms held. Those are the states that were stable in r²SCAN or might become so, and the hybrid hasn't tested any other charge. The valence-band top is the perfect cell's highest level, moved by r²SCAN's step from its k-point to the true top, and the gap of 5.1 eV is HSE06's by our DFT code. These values leave out spin–orbit coupling, which narrows the ground state's gap by 0.02 eV.", "As the Fermi level rises through the gap, the defect's charge goes from +2 to +1, then 0. (+2/+1) lies 3.58 eV above the valence-band top and 1.52 eV below the conduction-band bottom. (+1/0) lies 4.40 eV above the valence-band top and 0.69 eV below the conduction-band bottom. No negative state was found to be stable in the gap.", "Counting from the valence-band top, the study from r²SCAN's energies, in the same gap, has (+2/+1) at 3.59 eV; (+1/0) at 4.43 eV.", "At a charge of +2, its nearest Ta (at first 2.00 Å away) moves about 0.1 Å outwards, and its nearest La (at first 2.39 Å away) moves about 0.05 Å outwards. At a charge of +1, with one unpaired electron and 55% of the atoms' spin on one Ta, one La and one Ba, its nearest Ta (at first 2.00 Å away) moves about 0.1 Å outwards, and its nearest La (at first 2.39 Å away) moves about 0.05 Å outwards. At a charge of 0, its nearest Ta (at first 2.00 Å away) moves by under 0.05 Å on average, and its nearest La (at first 2.39 Å away) moves by under 0.05 Å on average.", "No run was made at a negative charge, since the search stops where PBEsol shows no level of the defect's own for more electrons, so such a state isn't ruled out."]}, "run_times": {"this_property": ["Our DFT code, r²SCAN single point (20 atoms, 36 k-points): 9 s on 4 vCPUs (AMD EPYC).", "Our DFT code, r²SCAN single point (20 atoms, 108 k-points): 12 s on 16 vCPUs (AMD EPYC).", "Our DFT code, HSE06 single point with band energies (20 atoms, 18 k-points, bands at 4 k-points): 1.7 min on 16 vCPUs (AMD EPYC).", "Our DFT code, r²SCAN single point with band energies (20 atoms, 75 k-points, bands at 4 k-points): 13 s on 4 vCPUs (AMD EPYC).", "Our DFT code, r²SCAN DFPT Γ-point phonons, permittivity and Born charges with their ground state (20 atoms, 36 k-points, further k-points of its own for the field's response): 80 s on 16 vCPUs (AMD EPYC).", "pydefect, finite-size charge corrections, 10 runs: 2 s each on 4 vCPUs, summing to 20 s.", "Its runs, timed or not, include those on the perfect crystal, and the semilocal search for the defect's structures."]}}